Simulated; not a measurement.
{"formula": "SrRh2Ga2B", "space_group": "P4/mmm", "property": "electric field gradients and quadrupole couplings", "method": {"name": "r²SCAN", "program": "dft", "known_error": "In our tests on 74 crystals, none a known magnet or with a U, 83 quadrupole couplings lay typically 10% from the measured ones, but small ones can be far off, and in four salts with nearly degenerate d orbitals Fe's Mössbauer splittings were mostly 1.6 to 3 times too large."}, "notes": ["The gradients are for atoms at rest. Vzz is the tensor's principal value of largest size. A coupling is the size of eQVzz/h, for the isotope's tabulated quadrupole moment Q (Stone, IAEA, INDC(NDS)-0833, 2021).", "The gradients are those of the magnetic state, whose order, uneven filling of the orbitals or slight distortion can give a site a gradient or an asymmetry that the structure's symmetry forbids. Where it makes a site's atoms differ, the largest is given. An NQR line leaves out the hyperfine field of that order, which would split it."], "caution": "Some of these results are doubtful; see the notes after them.", "values": {"sites": {"Sr": {"Vzz_1e21_V_per_m2": -3.34, "asymmetry": 0.0, "isotope": "87Sr", "quadrupole_coupling_size_MHz": 24.6, "highest_NQR_line_MHz": 4.1}, "Rh": {"Vzz_1e21_V_per_m2": 5.97, "asymmetry": 0.29}, "Ga": {"Vzz_1e21_V_per_m2": -2.31, "asymmetry": 0.0, "Vzz_axis": "along c (towards a neighbouring Ga)", "isotope": "69Ga", "quadrupole_coupling_size_MHz": 9.57, "highest_NQR_line_MHz": 4.79}, "B": {"Vzz_1e21_V_per_m2": 1.88, "asymmetry": 0.0, "isotope": "11B", "quadrupole_coupling_size_MHz": 1.84, "highest_NQR_line_MHz": 0.921}}}, "structure": {"cell": {"a": 4.165, "c": 5.819}, "sites": [["Sr", "1a", 0, 0, 0], ["Rh", "2e", 0, 0.5, 0.5], ["Ga", "2h", 0.5, 0.5, 0.2326], ["B", "1b", 0, 0, 0.5]], "relaxed_in": "r²SCAN", "starting_structure": "a calculated one from the Alexandria database"}, "ground_state": {"method": "r²SCAN", "program": "dft", "energy_above_hull_meV_per_atom": 99, "magnetic_order": "ferromagnetic", "kind_of_order_is_decided_in_this_method": false}, "notes_on_the_results": {"notes": ["By Löwdin's projections, Ga's p orbital along the axis of Vzz holds 0.72 electrons, and the two across it 0.71 each on average. These counts move charge from anions to cations, so they compare only between sites with like neighbours, and to about 0.03 electron. In our tests an imbalance of under 0.2 electron followed the gradient poorly.", "At Sr, Rh and B, a coarser mesh of k-points may change the gradient by up to a quarter, or by 0.04 × 10²¹ V/m² where it is small.", "The remaining notes are on the crystal's structure and ground state.", "The magnetic order is undecided, since the lowest states are too close to rank with confidence. DFT often gives a metal weak moments that the real one lacks, so this one's may not be real."]}, "run_times": {"this_property": ["r²SCAN single point with electric field gradients, 2 runs (6 atoms, spin-polarised): 35 s (1,792 k-points) and 63 s (3,920 k-points) on 16 vCPUs (Intel Xeon).", "r²SCAN single point (6 atoms, 864 k-points, spin-polarised): 54 s on 4 vCPUs (Intel Xeon).", "Together these used 30 vCPU-minutes."]}}